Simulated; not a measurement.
{"formula": "MgMoO4", "space_group": "P2/c", "property": "electric field gradients and quadrupole couplings", "method": {"name": "r²SCAN", "program": "our DFT code", "known_error": "In our tests on 74 crystals, 83 quadrupole couplings of various elements lay typically 10% from the measured ones, and within 25% four times in five, though small ones can be far off."}, "notes": ["The gradients are for atoms at rest. Vzz is the tensor's principal value of largest size. A coupling is the size of eQVzz/h, for the isotope's tabulated quadrupole moment Q (Stone, IAEA, INDC(NDS)-0833, 2021). A site's number counts its element's sites in the structure's order.", "The remaining notes are on the crystal's structure and ground state.", "A crystal with this formula and space group has been made, but this one began from another, predicted structure, and needn't have the same arrangement of atoms.", "The gap in r²SCAN is typically 20 to 30% too narrow, by our tests."], "caution": "Some of these results are doubtful; see the notes after them.", "structure": {"cell": {"a": 5.361, "b": 5.38, "c": 5.659, "beta": 116.25}, "sites": [["Mg", "2e", 0, 0.1309, 0.25], ["Mo", "2f", 0.5, 0.6436, 0.25], ["O", "4g", 0.2179, 0.1406, 0.662], ["O", "4g", 0.3149, 0.3844, 0.3526]], "relaxed_in": "r²SCAN", "starting_structure": "a calculated one from the Alexandria database"}, "values": {"sites": {"Mg": {"Vzz_1e21_V_per_m2": 0.36, "asymmetry": 0.86, "Vzz_axis": "at 75° to its shortest bond (to O)", "isotope": "25Mg", "quadrupole_coupling_size_MHz": 1.75, "highest_NQR_line_MHz": 0.473}, "Mo": {"Vzz_1e21_V_per_m2": 12.0, "asymmetry": 0.13, "isotope": "95Mo", "quadrupole_coupling_size_MHz": 6.41, "highest_NQR_line_MHz": 1.92}, "O1": {"Vzz_1e21_V_per_m2": 4.61, "asymmetry": 0.54, "isotope": "17O", "quadrupole_coupling_size_MHz": 2.86, "highest_NQR_line_MHz": 0.815}, "O2": {"Vzz_1e21_V_per_m2": -2.27, "asymmetry": 0.62, "isotope": "17O", "quadrupole_coupling_size_MHz": 1.41, "highest_NQR_line_MHz": 0.396}}}, "ground_state": {"method": "r²SCAN", "program": "our DFT code", "energy_above_hull_meV_per_atom": 62, "magnetic_order": "none"}, "repeats": [{"of": "a calculation of field gradients", "report": ["Electric field gradients at Mg, by VASP in r²SCAN, for the crystal at rest. Vzz is the tensor's principal value of largest size, in 10²¹ V/m², and η its asymmetry. C_Q is the size of eQVzz/h, for ²⁵Mg, which has spin 5/2 and Q = +199 mb. Every atom is held where it was in our DFT code's calculation of the field gradients.", "Mg: Vzz = +0.40 at 75° to its shortest bond (to O) and η = 0.88, so ²⁵Mg has C_Q = 1.95 MHz and its highest NQR line at 0.525 MHz.", "Vzz at other sites: Mo +11.8, O1 +4.66, O2 −2.24.", "In our tests in r²SCAN, gradients of under 10²¹ V/m² differed between the two codes by 0.09 × 10²¹ or more at one site in ten.", "The number of sites follows from the structure, which the repeat holds, so it isn't checked."]}], "notes_on_the_results": {"notes": ["Where the asymmetry is near 1, Vzz's sign and axis say little.", "The remaining notes are on the crystal's structure and ground state.", "The crystal lies 62 meV per atom above another structure of this formula, a measured one (COD 2300504) in space group C2/m."]}, "run_times": {"this_property": ["Our DFT code, r²SCAN single point with electric field gradients (12 atoms, 256 k-points): 15 s on 4 vCPUs (AMD EPYC)."]}}